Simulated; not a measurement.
{"formula": "RbH2PO4", "space_group": "I-42d", "property": "the elastic constants, and the bulk, shear and Young's moduli", "method": {"name": "small strains, starting from the crystal as relaxed in rev-vdW-DF2", "program": "VASP 6.6.1", "run_in": "rev-vdW-DF2", "as_run": ["VASP strained the relaxed crystal, in rev-vdW-DF2."], "in_general": "The cell is strained slightly along each independent direction, its atoms are relaxed, and the elastic constants are read from the stresses, in the ground state's own method and magnetic order. The moduli are Hill's means for a dense polycrystal at 0 K. They say how a perfect crystal gives at first, and nothing of when it yields or breaks. Our DFT code, VASP or ABINIT gives the forces and stresses, and our own scripts fit the constants to them. Outside our DFT code they also relax the atoms, and they correct VASP's stress for its cutoff.", "caveats": ["In the real crystal, the H of each of the shortest hydrogen bonds lies in one of two places at random. Here it lies midway between them."]}, "notes": ["VASP strained the relaxed crystal, in rev-vdW-DF2."], "caution": "Some of these results are doubtful; see the notes after them.", "values": {"bulk_modulus_in_GPa": null, "shear_modulus_in_GPa": null, "Young's_modulus_in_GPa": null}, "structure": {"cell": {"a": 7.565, "c": 7.255}, "sites": [["Rb", "4a", 0, 0, 0], ["H", "8d", 0.3612, 0.25, 0.125], ["P", "4b", 0, 0, 0.5], ["O", "16e", 0.0901, 0.6432, 0.872]], "relaxed_in": "rev-vdW-DF2", "starting_structure": "a calculated one from the Materials Project"}, "notes_on_the_results": {"notes": ["Stiffness: a strain of about 1% moves atoms by up to 0.21 Å, and that cell ends about 6 meV per atom below the relaxed crystal. So the crystal is unstable, or only a small barrier keeps it from a lower structure, and there are no reliable elastic constants. Atoms of the site H move furthest, one of them roughly along b, under the strain ε₃ = +1%, ε₆ = −1.5% (x along a and y in the plane of a and b).", "A linear fit to the stresses all the same gives, in GPa, C₁₁ = 80.3, C₁₂ = −7.5, C₁₃ = 16.7, C₃₃ = 58.1, C₄₄ = 13.3, C₆₆ = 0.2 (atoms relaxed under strains of about 1%, x along a and y in the plane of a and b). Hill's mean of those gives a bulk modulus of 30.1 GPa and a shear modulus of 9.5 GPa. These numbers may be far off, and don't count as results.", "That fit includes the lower structure's stress, so its numbers aren't this crystal's."]}, "run_times": {"this_calculation": ["The learned potential PET-OMat, finite-difference Hessian to precondition DFT's relaxation, 4 runs (16 atoms): 9 to 12 s each on 4 vCPUs (Intel Xeon), summing to 43 s.", "VASP, rev-vdW-DF2 relaxation in a fixed cell for the elastic constants, 4 runs (16 atoms, 5×5×5 k-mesh): from 8.1 min (15 steps) to 19 min (20 steps) on 32 vCPUs, summing to 51 min.", "Together these used 27 vCPU-hours."]}}